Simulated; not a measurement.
{"formula": "Y2V2O7", "space_group": "P-1", "property": "refractive index and optical absorption", "method": {"name": "r²SCAN+U by independent particles, moved to HSE06's gap, without excitons, local fields, phonons or spin–orbit coupling", "program": "dft", "known_error": "We have no test on magnets, and in our tests on 54 other crystals with direct gaps over 1.2 eV, it missed the refractive index measured below the gap by 3% on average."}, "notes": ["HSE06 can hold up moments and open a false gap in a compound that is really a metal, as many with one d electron or a mixed valence are.", "The onsets share the error of HSE06's gap. In our tests on seven magnetic oxides of Ti or V, HSE06's gap was 0.9 to 2.2 eV wider than the measured one.", "Coordinates of k are in the reciprocal axes of the conventional cell.", "The remaining notes are on the crystal's structure and ground state.", "In our tests on oxides, the gap in r²SCAN with a U missed measured ones by 0.5 eV on average, and was about as often too wide as too narrow.", "r²SCAN+U can choose the wrong magnetic order, or give one to a crystal that really has none.", "With a U, an order of the d orbitals can distort a crystal far more than it really does."], "caution": "Some of these results are doubtful; see the notes after them.", "structure": {"cell": {"a": 5.787, "b": 7.261, "c": 8.158, "alpha": 82.98, "beta": 81.17, "gamma": 71.27}, "sites": [["Y", "2i", 0.1805, 0.3525, 0.3456], ["Y", "2i", 0.2016, 0.8407, 0.8437], ["V", "2i", 0.2325, 0.8354, 0.4417], ["V", "2i", 0.2865, 0.3072, 0.8994], ["O", "2i", 0.0521, 0.0851, 0.3514], ["O", "2i", 0.0947, 0.6436, 0.4252], ["O", "2i", 0.1118, 0.1436, 0.9347], ["O", "2i", 0.1259, 0.5468, 0.835], ["O", "2i", 0.4163, 0.3035, 0.08], ["O", "2i", 0.4439, 0.7974, 0.6032], ["O", "2i", 0.483, 0.7788, 0.2488]], "relaxed_in": "r²SCAN+U (U = 1 eV on V)", "starting_structure": "a calculated one from the Materials Project"}, "values": {"refractive_index_at_long_wavelengths": 2.18, "electronic_permittivity": 4.84, "refractive_index_at_589_nm": 2.12, "refractive_index_at_589_nm_by_polarisation": {"at 32° from a": 1.9, "at 52° from c": 2.1, "at 35° from b": 2.22}, "birefringence_at_long_wavelengths": 0.604, "birefringence_at_589_nm": 0.323, "abbe_number": null, "onset_of_direct_absorption_at_1_per_μm_eV": 1.72, "onset_above_band_gap_eV": 0.09, "onset_of_direct_absorption_at_10_per_μm_eV": 1.77, "direct_absorption_at_589_nm_per_μm": 12, "efficiency_of_an_ideal_solar_cell_0.5_μm_thick_by_direct_absorption_percent": 20.4}, "ground_state": {"method": "r²SCAN+U", "program": "dft", "energy_above_hull_meV_per_atom": 79, "magnetic_order": "ferromagnetic", "kind_of_order_is_decided_in_this_method": false}, "notes_on_the_results": {"notes": ["Every transition is moved up by 0.86 eV, which makes the least direct gap 1.69 eV, as in HSE06. The band gap in HSE06 is 1.63 eV, and without phonons nothing is absorbed between the two.", "The transition across r²SCAN+U's least direct gap, at a point near k = (0.07, 0.48, 0.28), is forbidden or nearly so: its Kane energy 2|p|²/m is under 0.01 eV. No transition at that point up to 3.0 eV higher has a mean Kane energy of 1 eV. But absorption is strong just above that gap, so the transition across the least direct gap doesn't describe the edge.", "The polarisations' onsets lie close together: their spread, from where one reaches 1 per μm to where all do, is 0.06 eV.", "Up to 9 eV, the mean ε₂, smoothed, has peaks of 6.7 at 1.9 eV, 0.83 at 3.2 eV and 4.8 at 8.8 eV.", "Light of 589 nm lies above the direct gap, so the index there is the real part of a complex one, which we haven't tested and which can change fast with the wavelength. The mean index doesn't rise from 656 nm to 486, where it is 2.43 and 1.57, so it has no Abbe number.", "The mean indices, the absorption, its onsets and the efficiency are from n and k averaged over the three principal polarisations, whose permittivities are the eigenvalues of the complex tensor. The electronic permittivity is the mean of those eigenvalues in the static limit, and so needn't be the mean index squared. At 589 nm the three polarisations have indices of 1.90, 2.00 and 2.46, and coefficients 4πk/λ of 2.2, 2.9 and 31 per μm. The principal polarisations aren't all linear here, so their indices differ from those of linear ones, which give the birefringence. Where the polarisations differ much, a real film or powder can be far from their mean, depending on its grains' size and orientation.", "Sunlight (AM1.5G) offers 24.6 mA/cm² above the band gap of 1.63 eV, of which a film 500 nm thick on a mirror, with no reflection at its front, absorbs 16.8 by direct transitions. With only the radiative loss of a perfect absorber with that gap, a film's efficiency would be 20.4%. That is as uncertain as the absorption near the edge.", "At photon energies where a polarisation has a negative ε₁ and an ε₂ under 0.05, it reflects light and hardly absorbs it, so its k counts as zero in the absorption, the onsets and the efficiency. That holds for a uniform film, and for these smeared lines, which have no far tails. Lines with tails could absorb much of that light, and so could a film of very fine grains, unless all three ε₁ are negative. Counting that k would raise the efficiency from 20.4 to 23.3%.", "The shift exceeds the gap that it corrects, so the strength of the absorption near the edge is uncertain. Where that absorption is strong, the index is uncertain too, even at long wavelengths. In a magnet one shift for all transitions is crude, and those within an ion's own shell, which colour many such crystals, are missing.", "The remaining notes are on the crystal's structure and ground state.", "The crystal's relaxation began in space group C2/m with 11 atoms in the primitive cell, and didn't keep that symmetry.", "Another structure of this formula, one from the Materials Project in space group Fd-3m, lies 39 meV per atom below the crystal.", "The magnetic order is undecided, since an order that lay near or below parallel spins in rougher runs has no final run on this structure."]}, "run_times": {"this_property": ["HSE06 single point with band energies (22 atoms, 24 k-points, bands at 7 k-points, spin-polarised): 3.9 min on 16 vCPUs (AMD EPYC).", "r²SCAN+U single point with independent-particle optics, 2 runs (22 atoms, 140 k-points, spin-polarised): 3.2 min (1 k-point for the optics, 69 empty bands) and 36 min (108 empty bands) on 16 vCPUs (AMD EPYC).", "Together these used 12 vCPU-hours."]}}